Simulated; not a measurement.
{"formula": "Ba8Al10O5(BO3)12", "space_group": "P-1", "property": "refractive index and optical absorption", "method": {"name": "r²SCAN by independent particles, moved to HSE06's gap, without excitons, local fields, phonons or spin–orbit coupling", "program": "dft", "known_error": "In our tests on 54 crystals with direct gaps over 1.2 eV, it missed the refractive index measured below the gap by 3% on average, while Abbe numbers were about a quarter too high, and absorption near the edge was often only half the measured."}, "notes": ["The onsets share the error of HSE06's gap. In our tests on 19 crystals other than halides to which it gave over 6 eV, HSE06 missed the measured gap, mostly an edge of absorption, by 0.65 eV on average, and was usually too narrow.", "The remaining notes are on the crystal's structure and ground state.", "The gap in r²SCAN is typically 20 to 30% too narrow, by our tests."], "values": {"refractive_index_at_long_wavelengths": 1.64, "electronic_permittivity": 2.7, "refractive_index_at_589_nm": 1.66, "refractive_index_at_589_nm_by_polarisation": {"at 45° from c": 1.63, "at 31° from a": 1.66, "at 14° from b": 1.68}, "birefringence_at_long_wavelengths": 0.042, "birefringence_at_589_nm": 0.044, "abbe_number": 68, "onset_of_direct_absorption_at_1_per_μm_eV": 7.16, "onset_above_band_gap_eV": 0.91, "onset_of_direct_absorption_at_10_per_μm_eV": 7.9, "direct_absorption_at_589_nm_per_μm": 0, "efficiency_of_an_ideal_solar_cell_0.5_μm_thick_by_direct_absorption_percent": 0.0}, "structure": {"cell": {"a": 9.255, "b": 9.823, "c": 11.109, "alpha": 76.17, "beta": 73.37, "gamma": 78.04}, "sites": [["Ba", "2i", 0.2764, 0.448, 0.8558], ["Ba", "2i", 0.2891, 0.5565, 0.443], ["Ba", "2i", 0.2897, 0.072, 0.4465], ["Ba", "2i", 0.3041, 0.9251, 0.8476], ["Al", "2i", 0.0481, 0.1605, 0.0073], ["Al", "2i", 0.0797, 0.292, 0.7068], ["Al", "2i", 0.0839, 0.7888, 0.7035], ["Al", "2i", 0.3696, 0.863, 0.2045], ["Al", "2i", 0.3973, 0.3659, 0.1866], ["B", "2i", 0.0605, 0.9243, 0.3369], ["B", "2i", 0.0685, 0.426, 0.3344], ["B", "2i", 0.3195, 0.151, 0.0915], ["B", "2i", 0.3823, 0.6585, 0.0601], ["B", "2i", 0.401, 0.2154, 0.6562], ["B", "2i", 0.4035, 0.7153, 0.645], ["O", "1a", 0, 0, 0], ["O", "2i", 0.0344, 0.562, 0.3595], ["O", "2i", 0.0372, 0.0622, 0.3529], ["O", "2i", 0.053, 0.6355, 0.6663], ["O", "2i", 0.0594, 0.1353, 0.6659], ["O", "2i", 0.0593, 0.2857, 0.8665], ["O", "2i", 0.0746, 0.7686, 0.8643], ["O", "2i", 0.2041, 0.8472, 0.3304], ["O", "2i", 0.214, 0.3568, 0.3209], ["O", "2i", 0.2408, 0.1173, 0.0185], ["O", "2i", 0.2741, 0.3138, 0.6346], ["O", "2i", 0.2756, 0.8153, 0.6274], ["O", "2i", 0.3243, 0.2898, 0.0887], ["O", "2i", 0.3624, 0.7981, 0.0747], ["O", "2i", 0.3814, 0.554, 0.1672], ["O", "2i", 0.3953, 0.0429, 0.1674], ["O", "2i", 0.4039, 0.6351, 0.939], ["O", "2i", 0.4217, 0.5838, 0.6215], ["O", "2i", 0.4371, 0.0916, 0.6162], ["O", "2i", 0.4831, 0.2482, 0.7308], ["O", "2i", 0.4957, 0.2475, 0.3013]], "relaxed_in": "r²SCAN", "starting_structure": "a calculated one from the Materials Project"}, "ground_state": {"method": "r²SCAN", "program": "dft", "energy_above_hull_meV_per_atom": 0, "magnetic_order": "none"}, "notes_on_the_results": {"notes": ["Every transition is moved up by 1.11 eV, which makes the least direct gap 6.25 eV, as in HSE06. That is also its band gap.", "The transition across r²SCAN's least direct gap, at Γ, is forbidden or nearly so: its Kane energy 2|p|²/m is under 0.01 eV. The first transition at that point whose mean Kane energy is 1 eV or more lies 1.71 eV higher.", "Direct absorption that is under 1 per μm, but can still matter in a thick piece, begins at the least direct gap of 6.25 eV.", "Some polarisation reaches 1 per μm at 6.97 eV, and at 7.28 eV all of them do, a spread of 0.31 eV. The first polarisation lies at 28° from b and the last at 9° from c, 87° apart.", "Up to 13 eV, the mean ε₂, smoothed, has a peak of 3.4 at 10.4 eV."]}, "run_times": {"this_property": ["HSE06 single point with band energies (71 atoms, 6 k-points, bands at 7 k-points): 78 s on 32 vCPUs (AMD EPYC).", "r²SCAN single point with independent-particle optics, 2 runs (71 atoms, 3×3×3 k-mesh): 59 s (1 k-point for the optics, 169 empty bands) and 17 min (242 empty bands) on 16 vCPUs (AMD EPYC).", "Together these used 5.4 vCPU-hours."]}}